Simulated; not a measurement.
{"formula": "La2Al3Si", "space_group": "Pmm2", "property": "relaxed structure and formation energy", "method": {"name": "r²SCAN", "program": "dft", "known_error": "On alloys and other crystals with few anions or none in our tests, it missed measured formation enthalpies by 0.05 eV per atom and volumes by 1.5% on average. Its competing phases and elements may have used any of our builds. Put on one zero, their energies agreed within 0.13 meV per atom in nine of ten, but about one magnetic run in fifty ended in another state."}, "notes": ["A learned potential took the relaxation's first steps, and DFT finished it. No distortion of lower symmetry was looked for, except any that an order of spins or orbitals brings, so the crystal may be unstable against one.", "The hull is built from a list of measured and predicted phases of these elements, in the same method. Most of those were relaxed by a learned potential and then loosely by DFT, which in a few left the potential's cell as it was.", "The states at the Fermi level are averaged over about 0.1 eV.", "A label such as La1 counts that element's sites, in the structure's order.", "The formation energy is relative to double hcp La, fcc Al and diamond Si.", "Our list of phases has no other structure of this formula, so none was compared."], "values": {"formation_energy_eV_per_atom": -0.635, "energy_above_hull_meV_per_atom": 8, "cohesive_energy_eV_per_atom": 4.52, "band_gap_eV": 0.0, "states_at_fermi_level_per_eV_per_atom": 0.39, "unenhanced_sommerfeld_coefficient_mJ_per_K2_per_mol_of_atoms": 0.91, "density_g_per_cm3": 4.39, "volume_Å3_per_atom": 24.38, "magnetic_order": "none", "dimensions_of_bonding": 3, "is_polar": true, "nearest_neighbours_Å": {"Al–Si": 2.47, "Al–Al": 2.52, "La–Al": 3.31, "La–Si": 3.32}, "neighbours": {"La1": "8 Al (2 at 3.31, 4 at 3.37 and 2 at 3.39 Å) and 4 Si at 3.34 Å", "La2": "2 Si at 3.32 Å and 10 Al (4 at 3.35, 4 at 3.39 and 2 at 3.43 Å)", "Al1": "2 Si at 2.51 Å, 1 Al at 2.55 Å and 6 La (2 at 3.31 and 4 at 3.35 Å)", "Al2": "3 Al (2 at 2.52 and 1 at 2.55 Å) and 6 La at 3.39 Å", "Al3": "1 Si at 2.47 Å, 2 Al at 2.52 Å and 6 La (4 at 3.37 and 2 at 3.43 Å)", "Si": "3 Al (1 at 2.47 and 2 at 2.51 Å) and 6 La (2 at 3.32 and 4 at 3.34 Å)"}, "lowest_mixture_of_other_formulas": [{"formula": "LaAl2", "space_group": "Fd-3m", "share_of_atoms": 0.5, "formation_energy_eV_per_atom": -0.541, "structure_is_from": "the Materials Project"}, {"formula": "LaAlSi", "space_group": "I4_1md", "share_of_atoms": 0.5, "formation_energy_eV_per_atom": -0.745, "structure_is_from": "the Materials Project"}], "energy_above_that_mixture_meV_per_atom": 8}, "structure": {"cell": {"a": 4.349, "b": 4.463, "c": 7.535}, "sites": [["La", "1a", 0, 0, 0], ["La", "1c", 0.5, 0, 0.4856], ["Al", "1b", 0, 0.5, 0.3237], ["Al", "1b", 0, 0.5, 0.6619], ["Al", "1d", 0.5, 0.5, 0.8311], ["Si", "1d", 0.5, 0.5, 0.1587]], "relaxed_in": "r²SCAN", "before_relaxation": {"source": "a calculated one from the Alexandria database", "space_group": "Pmm2", "cell": {"a": 4.358, "b": 4.41, "c": 7.546}, "sites": [["La", "1a", 0, 0, 0], ["La", "1c", 0.5, 0, 0.4839], ["Al", "1b", 0, 0.5, 0.3233], ["Al", "1b", 0, 0.5, 0.6612], ["Al", "1d", 0.5, 0.5, 0.83], ["Si", "1d", 0.5, 0.5, 0.1579]]}}, "notes_on_the_results": {"notes": ["The relaxed crystal is itself among the listed phases, one from Alexandria.", "No lower state came from starting with parallel or opposed spins."]}, "run_times": {"relaxation_and_ground_state": ["The learned potential PET-MAD, first guess at the structure, which DFT may not use (6 atoms): 11 s on 4 vCPUs (AMD EPYC).", "r²SCAN single point, 11 runs: from 8 s (6 atoms, 216 k-points, light settings) to 20 s (12 atoms, 112 k-points, spin-polarised, light settings) on 4 vCPUs (AMD EPYC), summing to 2.7 min.", "r²SCAN single point (12 atoms, 108 k-points, spin-polarised, light settings): 8 s on 16 vCPUs (AMD EPYC).", "r²SCAN relaxation (6 atoms, 280 k-points, 5 steps): 20 s on 4 vCPUs (AMD EPYC).", "r²SCAN single point with band energies (6 atoms, 300 k-points, bands at 282 k-points): 9 s on 16 vCPUs (AMD EPYC).", "Together these used 18 vCPU-minutes."]}}